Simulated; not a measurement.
{"formula": "Ca4Pt3Ag", "space_group": "R-3m", "property": "relaxed structure and formation energy", "method": {"name": "r²SCAN", "program": "our DFT code", "known_error": "On alloys and other crystals with few anions or none in our tests, it missed measured formation enthalpies by 0.05 eV per atom and volumes by 1.5% on average. Its competing phases and elements may have used any of our builds. Put on one zero, their energies agreed within 0.13 meV per atom in nine of ten, but about one magnetic run in fifty ended in another state."}, "notes": ["A learned potential took the relaxation's first steps, and DFT finished it. No distortion of lower symmetry was looked for, except any that an order of spins or orbitals brings, so the crystal may be unstable against one.", "The values with spin–orbit coupling rest on a further run, with no atom moved. All the others leave it out. In our tests on six compounds, our DFT code and VASP differed by 0.01 eV per atom on average in the coupling's effect on the formation energy.", "The hull is built from a list of measured and predicted phases of these elements, in the same method. Most of those were relaxed by a learned potential and then loosely by DFT, which in a few left the potential's cell as it was.", "In our tests the cohesive energies of 22 transition metals missed by 0.4 eV per atom on average, and a compound carries its elements' errors in proportion.", "The states at the Fermi level are averaged over about 0.1 eV.", "A label such as Ca1 counts that element's sites, in the structure's order.", "The formation energy is relative to fcc Ca, fcc Pt and fcc Ag.", "Our list of phases has no other structure of this formula, so none was compared."], "values": {"formation_energy_eV_per_atom": -0.803, "energy_above_hull_meV_per_atom": 30, "cohesive_energy_eV_per_atom": 4.33, "band_gap_eV": 0.0, "states_at_fermi_level_per_eV_per_atom": 0.22, "unenhanced_sommerfeld_coefficient_mJ_per_K2_per_mol_of_atoms": 0.52, "density_g_per_cm3": 8.17, "volume_Å3_per_atom": 21.68, "magnetic_order": "none", "formation_energy_with_spin_orbit_eV_per_atom": -0.752, "band_gap_with_spin_orbit_eV": 0.0, "states_at_fermi_level_with_spin_orbit_per_eV_per_atom": 0.24, "dimensions_of_bonding": 3, "is_polar": false, "nearest_neighbours_Å": {"Ca–Pt": 2.95, "Ca–Ag": 3.07}, "neighbours": {"Ca1": "5 Pt (1 at 2.95, 3 at 2.99 and 1 at 3.05 Å), 3 Ag at 3.07 Å and 3 Ca at 3.51 Å", "Ca2": "7 Pt (3 at 3.01, 1 at 3.04 and 3 at 3.11 Å), 1 Ag at 3.14 Å and 6 Ca (3 at 3.41 and 3 at 3.51 Å)", "Pt1": "8 Ca (2 at 2.95 and 6 at 3.01 Å) [cube]", "Pt2": "8 Ca at 2.99 to 3.11 Å and 3 Ag at 3.46 Å", "Ag": "8 Ca (6 at 3.07 and 2 at 3.14 Å) and 6 Pt at 3.46 Å"}, "shortest_distances_of_other_pairs_Å": {"Pt–Pt": 3.56}, "lowest_mixture_of_other_formulas": [{"formula": "Ca3Pt2", "space_group": "R-3", "share_of_atoms": 0.417, "formation_energy_eV_per_atom": -0.911, "structure_is_from": "the Materials Project"}, {"formula": "Ca2Pt2Ag", "space_group": "Immm", "share_of_atoms": 0.417, "formation_energy_eV_per_atom": -0.82, "structure_is_by_analogy": true}, {"formula": "Ca2PtAg", "space_group": "P2_1/m", "share_of_atoms": 0.167, "formation_energy_eV_per_atom": -0.675, "structure_is_from": "Alexandria"}], "energy_above_that_mixture_meV_per_atom": 30}, "structure": {"cell": {"a": 4.966, "c": 24.363}, "sites": [["Ca", "6c", 0, 0, 0.1211], ["Ca", "6c", 0, 0, 0.3712], ["Pt", "3a", 0, 0, 0], ["Pt", "6c", 0, 0, 0.2465], ["Ag", "3b", 0, 0, 0.5]], "relaxed_in": "r²SCAN", "before_relaxation": {"source": "a calculated one from the Alexandria database", "space_group": "R-3m", "cell": {"a": 5.004, "c": 24.543}, "sites": [["Ca", "6c", 0, 0, 0.121], ["Ca", "6c", 0, 0, 0.3712], ["Pt", "3a", 0, 0, 0], ["Pt", "6c", 0, 0, 0.2466], ["Ag", "3b", 0, 0, 0.5]]}}, "notes_on_the_results": {"notes": ["No lower state came from starting with parallel spins."]}, "run_times": {"relaxation_and_ground_state": ["The learned potential PET-MAD, first guess at the structure, which DFT may not use (8 atoms): 16 s on 4 vCPUs (AMD EPYC).", "Our DFT code, r²SCAN single point, 5 runs (8 atoms): from 7 s (196 k-points, light settings) to 15 s (500 k-points) on 4 vCPUs (AMD EPYC), summing to 51 s.", "Our DFT code, r²SCAN relaxation (8 atoms, 256 k-points, 4 steps): 8 s on 16 vCPUs (AMD EPYC).", "Our DFT code, r²SCAN single point with band energies (8 atoms, 256 k-points, bands at 150 k-points): 10 s on 16 vCPUs (AMD EPYC).", "Our DFT code, r²SCAN single point with density of states (8 atoms, 108 k-points, 864-point k-mesh for the density of states): 16 s on 4 vCPUs (AMD EPYC).", "Our DFT code, r²SCAN+SOC single point with density of states (8 atoms, 108 k-points, 864-point k-mesh for the density of states): 23 s on 16 vCPUs (AMD EPYC).", "Together these used 16 vCPU-minutes."]}}